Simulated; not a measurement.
{"material": "amorphous In₆₄W₂₀Zn₁₆ oxide", "family": "amorphous oxide semiconductors", "design": {"base": "In", "second": "Zn", "second_percent": 16, "third": "W", "third_percent": 20, "fourth": null, "fourth_percent": 0}, "nominal_atomic_percent": {"In": 23.53, "O": 63.24, "W": 7.35, "Zn": 5.88}, "method": "The learned potential PET-MAD-S 1.6 cooled 6 melts of about 102 atoms (starting temperature 3100 to 3500 K) at 68 to 77 K/ps, with its pressure corrected to DFT's, to 45% of their starting temperature, and then to 300 K in a few ps. r²SCAN+rVV10 then relaxed each glass's atoms and volume at 0 K. Springs kept the hot anions from pairing. So fast a quench leaves more disorder than a real glass has, and the composition may really crystallise or unmix. VASP then calculated the cells in r²SCAN+rVV10 at one k-point, without spin. A cell counts as relaxed if no force is over 0.15 eV/Å. A learned potential proposes how the ions follow a strain or a field, and directions in which it slides are pinned. That can leave one cell's modulus a fifth too high. The moduli are Voigt's averages, an upper bound. Neighbours are counted within 1.32 times the cation's usual distance to its three nearest anions, and their means are over the cations. The mean bond length averages each kind of bond's median. The formation energy is from the elements' crystals and molecules, whose runs had their own cutoff and k-meshes, with no correction. The electrons' responses are plain r²SCAN's. ε∞ is from our DFT code, by perturbation theory on a 3×3×3 mesh, with the cells as VASP had relaxed them. The ions' part of κ is VASP's, with Born charges from a finite field at one k-point. The spectrum is VASP's, of independent electrons on a 3×3×3 mesh, with the empty bands raised by HSE06's shift. Tauc's line is fitted where α is 30,000 to 200,000 per cm, and no gap is given where it ends well below the cells' lowest transitions. The index is at 633 nm, from our DFT code's ε∞, with that spectrum's dispersion.", "check_against_measurements": {"summary": "Against measurements on dense films and bulk glasses of oxides and oxynitrides, this method's mean error, and its root-mean-square error in a change, were: density 1% low and 5% (45 cases); Young's modulus 18% low and 21% (29 cases); index 1% high and 3% (34 cases); dielectric constant κ 3% low and 37% (76 cases); Tauc gap 13% low and 23% (31 cases, and 1 with no value). Over amorphous materials of all sorts, they were 1% high and 2% for 50 bond lengths, and 1% high and 13% for 53 coordination numbers. No formation energy or thermal conductivity was compared. Those cases had ε∞ from VASP's finite field at one k-point, so the index and κ with our DFT code's ε∞ haven't been compared with measurements.", "properties": {"density": {"bar": "met", "least_change_taken_as_resolved": "12%"}, "Young's modulus": {"bar": "missed, with an error in a change of 21% (23% among films), against a bar of 11% and 64% for predicting no change", "least_change_taken_as_resolved": "26%"}, "refractive index": {"bar": "missed, with an error in a change of 4.1% among films, against a bar of 3.5% and 19% for predicting no change", "least_change_taken_as_resolved": "7%"}, "dielectric constant κ": {"bar": "missed, with an error in a change of 37% (45% among films), against a bar of 15% and 90% for predicting no change", "least_change_taken_as_resolved": "57%"}, "mean bond length": {"bar": "missed, with an error in a change of 2.7% among films, against a bar of 2% and 22% for predicting no change", "least_change_taken_as_resolved": "4%"}, "mean coordination number": {"bar": "missed, with an error in a change of 13% (15% among films), against a bar of 10% and 69% for predicting no change", "least_change_taken_as_resolved": "17%"}}}, "density_g_per_cm3": {"mean": 6.838, "standard_error": 0.054, "cells": 6}, "youngs_modulus_gpa": {"mean": 91.961, "standard_error": 2.74, "cells": 6}, "refractive_index": {"mean": 2.153, "standard_error": 0.01, "cells": 4}, "static_dielectric_constant": {"mean": 19.081, "standard_error": 1.542, "cells": 4}, "tauc_gap_ev": {"mean": 3.217, "standard_error": 0.066, "cells": 4}, "mean_coordination": {"mean": 5.462, "standard_error": 0.033, "cells": 6}, "mean_bond_length_angstrom": {"mean": 2.088, "standard_error": 0.004, "cells": 6}, "formation_energy_ev_per_atom": {"mean": -1.898, "standard_error": 0.005, "cells": 6}, "reuss_lower_bound_on_youngs_modulus_gpa": 81.497, "neighbours": {"In": {"O": {"number": 5.792, "median_distance_angstrom": 2.166}}, "O": {"In": {"number": 2.155, "median_distance_angstrom": 2.166}, "W": {"number": 0.625, "median_distance_angstrom": 1.879}, "Zn": {"number": 0.395, "median_distance_angstrom": 1.994}}, "W": {"O": {"number": 5.378, "median_distance_angstrom": 1.879}}, "Zn": {"O": {"number": 4.25, "median_distance_angstrom": 1.994}}}, "spectrum": {"note": "Near and below the gap it includes the defect states that so fast a quench leaves.", "photon_energy_ev": [2.2, 2.7, 3.2, 3.7, 4.2, 4.7, 5.2, 5.7, 6.2], "epsilon_2": [0.0, 0.0, 0.051, 0.357, 0.938, 1.8, 2.966, 3.77, 3.992]}, "notes_on_the_results": {"remarks": ["HSE06's highest filled and lowest empty levels at Γ, which may be a defect's, lie 3.09, 3.00, 2.97, 3.00 eV apart in the cells. It puts the six levels on each side of the gap 1.09 eV further apart, on average, than r²SCAN does.", "Tauc's line is fitted to the cells' mean r²SCAN spectrum of independent electrons, raised by that much, where α is 30,000 to 200,000 cm⁻¹. α first reaches 10,000 cm⁻¹ at 3.40 eV and 100,000 cm⁻¹ at 4.35 eV.", "The cells' own indices are 2.159, 2.137, 2.138, 2.180, and those cells' mean density is 6.916 g/cm³."]}, "run_times": ["r²SCAN response to a field in our DFT code, 4 runs (100 to 104 atoms): 31 to 45 s each on one H100."]}